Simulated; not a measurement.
{"material": "amorphous SiO₂/largely crystalline HfO₂ with an oxide layer of 75% Nb and 25% La", "family": "dipole layers between amorphous silica and largely crystalline hafnia", "design": {"dopant": "Nb", "codopant": "La", "share": 25}, "added_cations_1e14_per_cm2": {"La": 1.81, "Nb": 5.44}, "method": "Learned potentials made this structure. NEP89 quenched the two films, and PET-MAD relaxed them, and then, with every mass set to 25 u, melted the middle of the stack at 5000 K, held it at 3200 K for 4.5 ps, cooled it to 1400 K in 9 ps and then to 100 K, and relaxed it. r²SCAN at 500 eV (PAW, Γ point, dipole correction) then relaxed it for up to 12 steps, towards 0.12 eV/Å. Atoms tagged 0 stayed where the potentials put them, and those tagged 2 moved as one body. The undoped stacks' and crystalline oxides' values were calculated beforehand in the DFT code, with the same PAW files. A threshold shift is the vacuum step of a blank, which is the same stack with a layer of HfO₂, less this stack's.", "check_against_measurements": "This method missed its check: for six elements, differences between mean shifts were 0.32 V off, where 0.25 was allowed and predicting no change gives 0.44. That supports a large change's direction, and not its size. The other quantities are unchecked. No measured shift was compared for Nb.", "limits": "There is no silicon channel, gate metal or fixed charge, and the layer was put at the interface by hand. The potentials have no explicit long-range electrostatics. PET-MAD's energies favour large dipoles more than r²SCAN's do, so it probably exaggerates differences between layers. The slab's free faces can set its gap. The melt's height is fixed by an assumed volume for each oxide, which the added thickness mostly repeats.", "note": "This is one small glass. Its step scatters from glass to glass by 0.6 to 1.2 V, depending on the layer, so only the mean of many is a prediction. A state's shares are as the DFT code divides it among the atoms, and another division would give other shares.", "zero_of_the_shifts": "The blank only adds HfO₂ to HfO₂, which should shift nothing, yet its vacuum step lies 0.26 ± 0.05 V from that of the stack with no layer, for an unknown cause. So the zero of these shifts is unsure by about that much, and those from the blank were mostly more negative than the measured ones. This layer's mean shift is negative from the blank and positive from the stack with no layer, so the calculation doesn't show which way it moves a threshold.", "threshold_shift_of_all_cells_V": {"mean": -0.256, "standard_error": 0.071, "cells": 127, "mean_from_the_stack_with_no_layer": 0.009}, "r2SCAN": {"vacuum_step_hafnia_less_silica_eV": -1.054, "slab_gap_eV": 3.567, "highest_filled_state_shares": {"O": 0.94, "Si": 0.0, "Hf": 0.04, "La": 0.0, "Nb": 0.03}, "lowest_empty_state_shares": {"O": 0.33, "Si": 0.01, "Hf": 0.0, "La": 0.01, "Nb": 0.65}, "threshold_shift_V": -0.554, "largest_force_left_eV_per_angstrom": 0.112, "dopants": {"La": {"effective_coordination_number": 6.46, "oxygen_bond_angstrom": 2.503, "share_of_its_oxygens_on_Si": 0.55, "share_of_its_oxygens_on_Hf": 0.0}, "Nb": {"effective_coordination_number": 4.5, "oxygen_bond_angstrom": 1.896, "share_of_its_oxygens_on_Si": 0.27, "share_of_its_oxygens_on_Hf": 0.46}}, "Si_O_Si_bridges": 42, "oxygens_on_one_Si": 12, "O_O_bonds": 0}, "structure_from_the_learned_potentials": {"cell_angstrom": [10.5, 10.5, 30.0], "elements": "O O O Si O Si O Si O O O Si Si O Si O Si O O Si O O O Si Si O O O Si Si O Si O Si O Si O Si O Si O O Si O Si O O O O Si O O O O O O O O O O Si O Si O Si O O O O O Si O Hf Hf O Hf O O O O O O Hf O Hf Hf O Hf O Hf O O O O O Hf Hf Hf O O Hf O Hf O O O O Hf Hf O O O Hf O O O Hf O O Hf O O O Hf O O O O O O Hf O Hf O O O Hf O O Hf O O Hf O O O La O O O O O Nb Nb O Nb O O Nb La O O Nb O O O Nb O O O", "tags": "11101001101000111110100100000011100101010110010010110101001111001000111022211212212212111122111211121212112121212212112221222121211121221212122111111111111111111111111111", "positions_angstrom": [[2.527, 5.899, 10.155], [2.364, 1.718, 18.464], [4.506, 0.429, 10.112], [3.048, 6.274, 8.717], [5.819, 5.895, 10.233], [3.704, 4.766, 6.251], [3.866, 1.414, 7.762], [5.588, 2.584, 16.303], [2.518, 0.698, 12.231], [5.513, 8.206, 5.637], [1.619, 3.837, 17.207], [8.765, 9.824, 6.569], [5.03, 0.634, 8.578], [2.208, 0.648, 5.813], [3.349, 10.326, 11.146], [6.894, 8.585, 14.671], [5.641, 7.223, 9.249], [8.506, 8.087, 11.39], [8.382, 1.635, 10.169], [8.962, 6.721, 6.76], [4.124, 5.065, 12.02], [8.94, 5.704, 8.04], [10.147, 10.12, 5.725], [2.658, 4.852, 11.34], [7.987, 1.631, 8.556], [7.657, 6.452, 5.79], [0.04, 3.918, 9.197], [5.44, 9.821, 7.687], [5.764, 9.775, 6.08], [8.961, 4.293, 8.837], [4.898, 2.478, 19.012], [6.948, 8.436, 11.479], [0.943, 1.413, 9.5], [3.611, 1.467, 6.161], [2.461, 5.691, 5.648], [5.596, 5.73, 11.85], [8.666, 0.412, 7.759], [8.659, 2.851, 11.225], [1.766, 6.825, 7.895], [1.0, 10.278, 9.379], [6.324, 6.992, 7.834], [8.265, 4.201, 10.341], [2.497, 2.47, 17.009], [6.371, 1.542, 8.629], [6.106, 6.777, 6.228], [9.637, 10.159, 12.717], [8.414, 3.063, 7.907], [5.112, 5.533, 5.825], [0.393, 4.767, 14.582], [1.471, 6.856, 6.286], [6.334, 8.466, 9.996], [10.225, 9.618, 10.137], [4.819, 0.511, 5.485], [2.233, 3.403, 10.737], [8.879, 8.308, 7.165], [6.48, 4.825, 12.857], [3.632, 4.993, 7.872], [3.628, 3.132, 5.839], [2.301, 9.672, 10.093], [10.265, 2.79, 11.514], [9.839, 9.011, 11.589], [6.69, 9.744, 12.357], [1.202, 9.896, 6.231], [1.726, 8.403, 5.752], [7.158, 3.764, 13.872], [1.096, 9.805, 7.836], [4.09, 7.516, 8.915], [7.354, 10.024, 5.752], [6.037, 7.27, 12.326], [8.042, 4.402, 15.049], [0.786, 2.858, 10.214], [10.402, 6.494, 6.019], [4.12, 9.392, 24.081], [9.377, 9.387, 24.093], [5.267, 0.638, 24.515], [3.194, 9.396, 20.407], [1.766, 3.938, 20.639], [0.34, 2.386, 22.697], [1.816, 9.378, 18.97], [5.592, 5.89, 22.696], [5.263, 4.141, 24.51], [9.8, 9.403, 18.784], [4.116, 5.888, 24.081], [8.123, 2.387, 22.51], [5.787, 0.532, 18.969], [1.458, 0.638, 22.979], [6.913, 4.243, 20.912], [0.564, 7.672, 19.074], [1.709, 5.9, 19.04], [8.369, 5.98, 20.398], [0.343, 9.388, 22.698], [8.118, 5.89, 22.51], [1.773, 0.699, 20.856], [9.532, 4.236, 20.628], [4.259, 7.612, 20.458], [1.453, 7.637, 22.975], [5.529, 7.668, 18.887], [3.248, 2.315, 20.397], [6.975, 7.614, 20.804], [2.827, 0.643, 24.454], [0.511, 0.478, 19.286], [0.02, 7.633, 24.508], [3.123, 5.833, 20.411], [5.262, 7.639, 24.512], [1.597, 7.415, 14.585], [7.056, 0.782, 20.566], [8.081, 0.639, 24.472], [7.898, 4.852, 17.159], [4.117, 2.388, 24.083], [4.258, 7.617, 17.283], [2.866, 5.885, 22.492], [8.094, 6.803, 16.683], [1.454, 4.136, 22.976], [2.872, 9.399, 22.493], [7.562, 3.245, 18.784], [5.598, 9.391, 22.702], [8.586, 2.436, 20.384], [4.065, 7.791, 14.637], [2.823, 4.14, 24.45], [9.375, 2.384, 24.093], [0.338, 5.886, 22.693], [9.651, 5.899, 18.701], [8.077, 7.639, 24.467], [6.708, 4.139, 22.992], [0.02, 4.135, 24.511], [1.551, 1.907, 15.77], [2.87, 2.386, 22.492], [10.22, 2.314, 19.038], [2.824, 7.64, 24.444], [4.531, 9.519, 18.827], [8.352, 9.33, 20.307], [4.307, 4.079, 20.782], [9.372, 5.885, 24.092], [1.212, 7.572, 17.119], [8.077, 4.138, 24.466], [8.127, 9.396, 22.511], [0.412, 4.306, 18.99], [0.024, 0.636, 24.514], [1.755, 7.649, 20.855], [6.712, 0.64, 22.996], [6.201, 1.265, 17.015], [5.597, 2.389, 22.703], [6.707, 7.64, 22.993], [5.135, 0.057, 14.395], [1.561, 5.285, 12.414], [9.532, 7.636, 20.569], [1.168, 0.225, 14.036], [6.988, 9.263, 18.782], [2.467, 9.81, 15.84], [9.536, 0.556, 20.688], [9.622, 3.851, 17.119], [6.188, 2.689, 14.704], [5.747, 4.164, 19.361], [0.097, 3.312, 15.608], [6.988, 5.85, 18.809], [2.77, 8.073, 16.218], [4.591, 5.642, 18.939], [6.018, 4.027, 16.987], [5.062, 8.968, 13.641], [7.74, 0.466, 14.158], [9.757, 1.95, 14.678], [0.461, 7.949, 12.149], [8.481, 7.914, 15.272], [9.252, 6.848, 13.935], [7.896, 2.765, 12.698], [9.345, 9.512, 15.448], [0.593, 6.517, 13.451], [3.963, 2.574, 16.357], [4.336, 0.634, 20.643], [4.018, 9.132, 12.04]]}, "structure_after_r2SCAN": {"cell_angstrom": [10.5, 10.5, 30.0], "elements": "O O O Si O Si O Si O O O Si Si O Si O Si O O Si O O O Si Si O O O Si Si O Si O Si O Si O Si O Si O O Si O Si O O O O Si O O O O O O O O O O Si O Si O Si O O O O O Si O Hf Hf O Hf O O O O O O Hf O Hf Hf O Hf O Hf O O O O O Hf Hf Hf O O Hf O Hf O O O O Hf Hf O O O Hf O O O Hf O O Hf O O O Hf O O O O O O Hf O Hf O O O Hf O O Hf O O Hf O O O La O O O O O Nb Nb O Nb O O Nb La O O Nb O O O Nb O O O", "tags": "11101001101000111110100100000011100101010110010010110101001111001000111022211212212212111122111211121212112121212212112221222121211121221212122111111111111111111111111111", "positions_angstrom": [[2.546, 5.898, 10.154], [2.517, 1.683, 18.271], [4.515, 0.436, 10.107], [3.048, 6.274, 8.717], [5.832, 5.897, 10.196], [3.704, 4.766, 6.251], [3.866, 1.414, 7.762], [5.705, 2.594, 16.178], [2.516, 0.733, 12.177], [5.513, 8.206, 5.637], [1.76, 3.811, 17.036], [8.765, 9.824, 6.569], [5.03, 0.634, 8.578], [2.208, 0.648, 5.813], [3.356, 10.337, 11.13], [7.01, 8.599, 14.567], [5.641, 7.232, 9.239], [8.516, 8.06, 11.324], [8.406, 1.624, 10.153], [8.962, 6.721, 6.76], [4.162, 5.038, 11.985], [8.94, 5.704, 8.04], [10.147, 10.12, 5.725], [2.703, 4.808, 11.296], [7.987, 1.631, 8.556], [7.657, 6.452, 5.79], [0.04, 3.918, 9.197], [5.44, 9.821, 7.687], [5.764, 9.775, 6.08], [8.961, 4.293, 8.837], [5.039, 2.47, 18.8], [6.967, 8.438, 11.439], [0.96, 1.416, 9.451], [3.611, 1.467, 6.161], [2.461, 5.691, 5.648], [5.623, 5.731, 11.808], [8.666, 0.412, 7.759], [8.712, 2.84, 11.19], [1.766, 6.825, 7.895], [1.013, 10.284, 9.367], [6.324, 6.992, 7.834], [8.286, 4.199, 10.342], [2.625, 2.44, 16.825], [6.371, 1.542, 8.629], [6.106, 6.777, 6.228], [9.662, 10.09, 12.67], [8.414, 3.063, 7.907], [5.112, 5.533, 5.825], [0.451, 4.789, 14.496], [1.471, 6.856, 6.286], [6.33, 8.484, 9.967], [10.218, 9.634, 10.088], [4.819, 0.511, 5.485], [2.294, 3.373, 10.649], [8.879, 8.308, 7.165], [6.537, 4.83, 12.776], [3.632, 4.993, 7.872], [3.628, 3.132, 5.839], [2.307, 9.672, 10.085], [10.313, 2.772, 11.481], [9.859, 8.97, 11.519], [6.722, 9.758, 12.298], [1.202, 9.896, 6.231], [1.726, 8.403, 5.752], [7.224, 3.772, 13.773], [1.096, 9.805, 7.836], [4.09, 7.516, 8.915], [7.354, 10.024, 5.752], [6.059, 7.274, 12.282], [8.114, 4.419, 14.932], [0.822, 2.853, 10.176], [10.402, 6.494, 6.019], [4.295, 9.389, 23.872], [9.552, 9.384, 23.884], [5.441, 0.636, 24.306], [3.35, 9.392, 20.195], [1.942, 3.934, 20.427], [0.515, 2.384, 22.487], [1.978, 9.361, 18.747], [5.767, 5.888, 22.487], [5.438, 4.139, 24.301], [9.953, 9.403, 18.586], [4.291, 5.886, 23.871], [8.297, 2.385, 22.301], [5.948, 0.524, 18.788], [1.632, 0.636, 22.769], [7.09, 4.224, 20.712], [0.707, 7.67, 18.879], [1.86, 5.9, 18.837], [8.532, 5.983, 20.207], [0.518, 9.386, 22.489], [8.293, 5.888, 22.3], [1.945, 0.683, 20.646], [9.702, 4.238, 20.434], [4.422, 7.611, 20.272], [1.627, 7.635, 22.765], [5.687, 7.661, 18.72], [3.415, 2.307, 20.199], [7.136, 7.617, 20.594], [3.001, 0.641, 24.245], [0.668, 0.473, 19.088], [0.194, 7.631, 24.299], [3.277, 5.831, 20.205], [5.437, 7.637, 24.302], [1.723, 7.415, 14.411], [7.227, 0.786, 20.362], [8.256, 0.637, 24.262], [8.036, 4.858, 17.002], [4.292, 2.386, 23.874], [4.336, 7.592, 17.17], [3.04, 5.883, 22.282], [8.151, 6.838, 16.582], [1.629, 4.134, 22.767], [3.046, 9.397, 22.284], [7.72, 3.227, 18.59], [5.772, 9.389, 22.492], [8.76, 2.436, 20.185], [4.196, 7.727, 14.554], [2.998, 4.138, 24.24], [9.549, 2.382, 23.884], [0.512, 5.883, 22.484], [9.786, 5.902, 18.508], [8.252, 7.637, 24.257], [6.883, 4.137, 22.783], [0.194, 4.133, 24.302], [1.679, 1.888, 15.59], [3.045, 2.384, 22.283], [10.389, 2.311, 18.852], [2.998, 7.638, 24.234], [4.698, 9.517, 18.636], [8.521, 9.335, 20.102], [4.48, 4.067, 20.598], [9.547, 5.882, 23.883], [1.265, 7.53, 16.91], [8.251, 4.136, 24.257], [8.301, 9.394, 22.301], [0.558, 4.313, 18.805], [0.199, 0.634, 24.304], [1.925, 7.649, 20.644], [6.887, 0.638, 22.786], [6.368, 1.266, 16.825], [5.772, 2.387, 22.493], [6.882, 7.638, 22.784], [5.224, 0.054, 14.384], [1.572, 5.189, 12.345], [9.694, 7.641, 20.382], [1.192, 0.16, 13.965], [7.149, 9.269, 18.581], [2.593, 9.774, 15.698], [9.709, 0.549, 20.495], [9.758, 3.857, 16.978], [6.259, 2.7, 14.584], [5.894, 4.157, 19.177], [0.221, 3.301, 15.481], [7.124, 5.825, 18.654], [2.873, 8.037, 16.086], [4.736, 5.634, 18.753], [6.131, 4.032, 16.867], [5.137, 8.981, 13.596], [7.787, 0.477, 14.153], [9.819, 1.939, 14.608], [0.509, 7.903, 11.996], [8.598, 7.936, 15.187], [9.344, 6.856, 13.85], [7.952, 2.751, 12.646], [9.443, 9.546, 15.39], [0.665, 6.51, 13.331], [4.088, 2.571, 16.187], [4.509, 0.635, 20.442], [4.016, 9.159, 12.045]]}, "run_times": ["melt and quench of 2 cells with the learned potential PET-MAD, 64 runs (170 atoms): 2,543 to 5,488 s each on 4 vCPUs (AMD EPYC, Intel Xeon).", "r²SCAN relaxation, 128 runs (170 atoms): 110 to 845 s each on 16 vCPUs (AMD EPYC, Intel Xeon).", "HSE06 single point, 4 runs (170 atoms): 463 to 545 s each on 16 vCPUs (AMD EPYC)."]}